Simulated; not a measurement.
{"formula": "KNaMnSe3", "space_group": "P-1", "property": "band gap", "method": {"name": "HSE06, without phonons or spin–orbit coupling", "program": "dft", "known_error": "In our tests HSE06 and r²SCAN disagreed on which magnets are half-metals, as on Co₂MnSi and Co₂FeSi, and we have no test of one spin's gap against measurement."}, "notes": ["HSE06 exaggerates a metal's splitting of the spins, and can make a half-metal of one that really has no such gap, or no moments.", "The calculation keeps the crystal's symmetry, so it could miss a gap that needs orbitals or charges to order, or atoms to pair.", "The remaining notes are on the crystal's structure and ground state.", "Without a U, r²SCAN+rVV10 can turn an insulating sulfide or selenide with moments into a metal, as r²SCAN did GaV₄S₈ in our tests, though most such metals had no gap in HSE06 either.", "r²SCAN+rVV10 can give a metal moments that are too large, or that the real one lacks, and can choose the wrong order."], "structure": {"cell": {"a": 6.497, "b": 6.835, "c": 7.666, "alpha": 70.32, "beta": 80.93, "gamma": 74.46}, "sites": [["K", "2i", 0.2245, 0.1905, 0.0332], ["Na", "2i", 0.3225, 0.5243, 0.3077], ["Mn", "2i", 0.2561, 0.939, 0.5992], ["Se", "2i", 0.0113, 0.7489, 0.5477], ["Se", "2i", 0.3032, 0.7041, 0.9133], ["Se", "2i", 0.472, 0.1728, 0.6289]], "relaxed_in": "r²SCAN+rVV10", "starting_structure": "a calculated one, made by putting other elements into a structure from the Materials Project or the Crystallography Open Database and relaxing it with the learned potential PET-OMat"}, "values": {"band_gap_eV": 0.0, "gap_of_one_spin_eV": 3.01}, "ground_state": {"method": "r²SCAN+rVV10", "program": "dft", "energy_above_hull_meV_per_atom": 74, "band_gap_eV": 0.0, "magnetic_order": "ferromagnetic"}, "notes_on_the_results": {"notes": ["The valence and conduction bands overlap, by at least 0.26 eV.", "It is a half-metal in HSE06: the minority spin has a gap of 3.01 eV, with the Fermi level about 0.4 eV above the gap's lower edge.", "In r²SCAN+rVV10 it is a half-metal too.", "The remaining notes are on the crystal's structure and ground state.", "The crystal's relaxation began in space group C2/c with 12 atoms in the primitive cell, and didn't keep that symmetry."]}, "run_times": {"this_property": ["HSE06 single point with band energies, 2 runs (12 atoms, 60 k-points, bands at 13 k-points, spin-polarised): 83 to 87 s each on 32 vCPUs (Intel Xeon).", "PBEsol+U single point, 2 runs (12 atoms, 12 k-points, spin-polarised): 13 to 18 s each on 4 vCPUs (Intel Xeon).", "PBEsol+U search for the lowest filling of the orbitals (12 atoms, 12 k-points, spin-polarised, light settings): 19 s on 4 vCPUs (Intel Xeon).", "Together these used 94 vCPU-minutes."]}}